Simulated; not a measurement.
{"formula": "Y5Co2Cu", "space_group": "I4/mcm", "property": "relaxed structure and formation energy", "method": {"name": "r²SCAN", "program": "dft", "known_error": "On magnetic metals in our tests, it missed measured formation enthalpies by 0.08 eV per atom and volumes by 2% on average. Its competing phases and elements may have used any of our builds. Put on one zero, their energies agreed within 0.13 meV per atom in nine of ten, but about one magnetic run in fifty ended in another state."}, "notes": ["A learned potential took the relaxation's first steps, and DFT finished it. No distortion of lower symmetry was looked for, except any that an order of spins or orbitals brings, so the crystal may be unstable against one.", "The hull is built from a list of measured and predicted phases of these elements, in the same method. Most of those were relaxed by a learned potential and then loosely by DFT, which in a few left the potential's cell as it was.", "In our tests the cohesive energies of 22 transition metals missed by 0.4 eV per atom on average, and a compound carries its elements' errors in proportion.", "The states at the Fermi level are averaged over about 0.1 eV.", "A label such as Y1 counts that element's sites, in the structure's order.", "The formation energy is relative to hcp Y (ferromagnetic in r²SCAN, unlike the real metal; the moments lower that metal by about 40 meV per Y atom), ferromagnetic fcc Co (lower in r²SCAN than its usual form) and fcc Cu.", "Our list of phases has no other structure of this formula, so none was compared.", "r²SCAN puts the magnetic metals Cr, Fe and Co too low in energy beside many of their compounds, so one that has been made can seem unstable, most of all where that element is among its competing phases. In our tests, the formation energies of CoSb, Co₂P, Zr₂Co, HfCo₂, FeGe, FeSi and Cr₃Si lay about 0.1 to 0.2 eV per atom above measured ones, but those of Pt's alloys with Cr or Fe (CrPt₃, FePt, FePt₃ and Fe₃Pt) lay about as far below.", "r²SCAN can give a metal moments that are too large, or that the real one lacks, and can choose the wrong order."], "caution": "Some of these results are doubtful; see the notes after them.", "values": {"formation_energy_eV_per_atom": -0.065, "energy_above_hull_meV_per_atom": 54, "cohesive_energy_eV_per_atom": 4.31, "band_gap_eV": 0.0, "states_at_fermi_level_per_eV_per_atom": 0.87, "unenhanced_sommerfeld_coefficient_mJ_per_K2_per_mol_of_atoms": 2.06, "density_g_per_cm3": 5.52, "volume_Å3_per_atom": 23.53, "magnetic_order": "antiferromagnetic", "kind_of_order_is_decided_in_this_method": true, "net_moment_μB_per_formula_unit": 0.0, "dimensions_of_bonding": 3, "is_polar": false, "nearest_neighbours_Å": {"Co–Co": 2.22, "Y–Co": 2.9, "Y–Cu": 3.11}, "neighbours": {"Y1": "4 Co at 2.97 Å, 8 Y at 3.36 Å and 2 Cu at 3.54 Å", "Y2": "3 Co (2 at 2.90 and 1 at 3.01 Å), 2 Cu at 3.11 Å and 4 Y (2 at 3.36, 1 at 3.46 and 1 at 3.58 Å)", "Co": "1 Co at 2.22 Å and 8 Y (4 at 2.90, 2 at 2.97 and 2 at 3.01 Å)", "Cu": "10 Y (8 at 3.11 and 2 at 3.54 Å)"}, "lowest_mixture_of_other_formulas": [{"formula": "YCo", "space_group": "R-3m", "share_of_atoms": 0.5, "formation_energy_eV_per_atom": -0.116, "structure_is_from": "the Materials Project"}, {"formula": "YCu", "space_group": "Pnma", "share_of_atoms": 0.25, "formation_energy_eV_per_atom": -0.242, "structure_is_from": "the Materials Project"}, {"formula": "Y", "share_of_atoms": 0.25}], "energy_above_that_mixture_meV_per_atom": 54}, "structure": {"cell": {"a": 7.291, "c": 14.166}, "sites": [["Y", "4c", 0, 0, 0], ["Y", "16l", 0.1736, 0.6736, 0.1411], ["Co", "8h", 0.3922, 0.8922, 0], ["Cu", "4a", 0, 0, 0.25]], "relaxed_in": "r²SCAN", "before_relaxation": {"source": "a calculated one from the Alexandria database", "space_group": "I4/mcm", "cell": {"a": 7.349, "c": 13.775}, "sites": [["Y", "4c", 0, 0, 0], ["Y", "16l", 0.172, 0.672, 0.1394], ["Co", "8h", 0.3857, 0.8857, 0], ["Cu", "4a", 0, 0, 0.25]]}}, "notes_on_the_results": {"notes": ["The relaxed crystal is itself among the listed phases, one from Alexandria.", "In its magnetic order, a distortion strains the crystal by up to 0.4%, which is averaged out in the structure that is given."]}, "run_times": {"relaxation_and_ground_state": ["The learned potential PET-OMat, first guess at the structure, which DFT may not use (16 atoms): 9 s on 4 vCPUs (AMD EPYC).", "r²SCAN single point, 2 runs (16 atoms): 16 s (147 k-points, light settings) and 72 s (32 k-points, spin-polarised) on 4 vCPUs (Intel Xeon).", "r²SCAN single point, 11 runs (spin-polarised): from 11 s (16 atoms, 147 k-points, light settings) to 89 s (32 atoms, 128 k-points) on 16 vCPUs, summing to 7.4 min.", "r²SCAN relaxation, 2 runs (spin-polarised): 35 s (16 atoms, 5×5×5 k-mesh, 6 steps) and 89 s (32 atoms, 60 k-points, 5 steps) on 16 vCPUs (AMD EPYC).", "r²SCAN single point, 2 runs (spin-polarised, light settings): 3.1 min (32 atoms, 64 k-points) and 3.6 min (16 atoms, 147 k-points) on 16 vCPUs (AMD EPYC).", "r²SCAN single point with band energies (32 atoms, 128 k-points, bands at 76 k-points, spin-polarised): 3.3 min on 16 vCPUs (Intel Xeon).", "Together these used 5.3 vCPU-hours."]}}